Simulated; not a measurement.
{"formula": "CsTlAgCl3", "space_group": "P2_1/m", "property": "orbital make-up of the electronic states", "method": {"name": "r²SCAN+rVV10, with Löwdin's projections of the states", "program": "our DFT code", "known_error": "In our tests on 61 crystals, our DFT code and VASP agreed within 0.05 eV on a centre and 1 point on a share nine times in ten, but another choice of orbitals often changes a share by 10 to 60% of itself, and typically moves a centre by 0.1 eV, or by 0.3 for an early metal's d and 0.7 for a metal's p."}, "notes": ["Our DFT code projects the states on free atoms' orbitals, made orthogonal by Löwdin's method, and our own script averages over energy, so counts and shares are approximate.", "A shell's centre is the mean energy of the middle 80% of its filled states, over all its element's atoms, and its marks are the means around their 10% and 90% points. Its count includes its share of the bonds, so a formally empty shell has one too.", "Energies are from the valence-band top, and states are counted down to −12 eV, or −17 for Cs 5p, Tl 6s, Tl 6p and Cl 3p. A shell may have gaps between its marks, so its centre is a mean and needn't be a level. Weight in a distant band can pull a mark far out, and the centre too.", "The shares of the highest filled and the lowest empty state are means over any states that are degenerate with them. Those within 0.3 eV can differ, since a flatter band nearby can outweigh that state.", "The empty d shell of Cs isn't projected on, so the other atoms' shares take in part of that weight.", "These states are calculated without spin–orbit coupling, which would split Cs 5p and Tl 6p.", "The remaining notes are on the crystal's structure and ground state.", "r²SCAN+rVV10 puts Cu's and Ag's filled d levels too high, so such a compound's gap is typically 1 to 2 eV too narrow, and can close."], "caution": "Some of these results are doubtful; see the notes after them.", "values": {"filled_shells": {"Cs 5p": {"electrons_per_atom": 6.0, "centre_eV": -6.85, "lower_mark_eV": -7.0, "upper_mark_eV": -6.4}, "Tl 6s": {"electrons_per_atom": 1.9, "centre_eV": -3.02, "lower_mark_eV": -4.4, "upper_mark_eV": -0.2}, "Tl 6p": {"electrons_per_atom": 0.8, "centre_eV": null, "lower_mark_eV": null, "upper_mark_eV": -1.1}, "Ag 4d": {"electrons_per_atom": 9.9, "centre_eV": -1.95, "lower_mark_eV": -3.4, "upper_mark_eV": -0.6}, "Cl 3p": {"electrons_per_atom": 5.6, "centre_eV": -1.93, "lower_mark_eV": -3.7, "upper_mark_eV": -0.5}}, "shares_within_0.3_eV_of_the_valence_band_top_percent": {"Cl 3p": 60, "Tl 6s": 23, "Ag 4d": 14, "Tl 6p": 1, "the rest": 2}, "shares_within_0.3_eV_of_the_conduction_band_bottom_percent": {"Tl 6p": 17, "Cl 3p": 15, "Tl 6s": 3, "the rest": 65}, "shares_of_the_highest_filled_state_percent": {"Cl 3p": 61, "Tl 6s": 26, "Ag 4d": 10, "Tl 6p": 1, "the rest": 2}, "shares_of_the_lowest_empty_state_percent": {"Tl 6p": 14, "Cl 3p": 12, "Tl 6s": 4, "the rest": 70}}, "structure": {"cell": {"a": 9.69, "b": 4.348, "c": 9.969, "beta": 101.49}, "sites": [["Cs", "2e", 0.1765, 0.25, 0.2175], ["Tl", "2e", 0.65, 0.25, 0.1634], ["Ag", "2e", 0.1158, 0.25, 0.6188], ["Cl", "2e", 0.1065, 0.25, 0.8675], ["Cl", "2e", 0.58, 0.25, 0.8593], ["Cl", "2e", 0.8299, 0.25, 0.5036]], "relaxed_in": "r²SCAN+rVV10", "starting_structure": "a calculated one from the Alexandria database"}, "ground_state": {"method": "r²SCAN+rVV10", "program": "our DFT code", "energy_above_hull_meV_per_atom": 51, "magnetic_order": "none"}, "notes_on_the_results": {"notes": ["Part of Tl 6p lies far down, among the s bands, which pull its lower mark down to −13.9 eV, and can pull its centre too, which comes out at −4.03 eV, so neither is given as a value.", "The highest energy at which Cs 5p holds most of the states is −6.58 eV, and the next band begins 2.10 eV above that.", "The rest of the states lies in shells that aren't named, such as most elements' outer s, or in no orbital, as between the atoms. At the conduction-band bottom it is so large that the named shells are a poor description. Most metals' empty p shells aren't projected on, so their neighbours' counts and shares take in part of that weight."]}, "run_times": {"this_property": ["Our DFT code, r²SCAN+rVV10 single point with density of states (12 atoms, 54 k-points, 468-point k-mesh for the density of states): 50 s on 16 vCPUs (Intel Xeon)."]}}